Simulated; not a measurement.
{"formula": "ScRh5Ga4", "space_group": "P4/mmm", "property": "Bader charges", "method": {"name": "r²SCAN, with Bader's analysis of the density", "program": "our DFT code", "known_error": "In our tests on over 100 crystals, our DFT code's and VASP's mean charges of an element differed by 0.01 e in the median, and by about 0.3 e at most, in perchlorates, where our DFT code's match a calculation with all the electrons."}, "notes": ["Sites are numbered by element in the order of the structure's list, and are given only where an element's atoms differ by 0.05 e or more.", "A Bader charge is not an oxidation state: in a salt it's usually smaller, and in an alloy it also counts how the atoms share the space.", "Our own script averages the atoms' charges, and gives any maximum of the density on a bond between two like atoms of a non-metal or metalloid to those atoms.", "Electrons between the atoms, as in an electride, count as an atom's unless the density has a maximum there."], "structure": {"cell": {"a": 3.053, "c": 15.124}, "sites": [["Sc", "1a", 0, 0, 0], ["Rh", "1d", 0.5, 0.5, 0.5], ["Rh", "2h", 0.5, 0.5, 0.1103], ["Rh", "2h", 0.5, 0.5, 0.3048], ["Ga", "2g", 0, 0, 0.2054], ["Ga", "2g", 0, 0, 0.402]], "relaxed_in": "r²SCAN", "starting_structure": "a calculated one from the Alexandria database"}, "values": {"mean_charges_e": {"Sc": 1.55, "Rh": -0.81, "Ga": 0.63}, "charges_of_unlike_sites_e": {"Rh1": -0.65, "Rh2": -1.05, "Rh3": -0.66, "Ga1": 0.6, "Ga2": 0.66}, "mean_basin_volumes_Å3": {"Sc": 9.6, "Rh": 17.4, "Ga": 11.1}}, "ground_state": {"method": "r²SCAN", "program": "our DFT code", "energy_above_hull_meV_per_atom": 63, "magnetic_order": "none"}, "run_times": {"this_property": ["Our DFT code, r²SCAN single point with Bader charges (10 atoms, 676 k-points): 31 s on 4 vCPUs (Intel Xeon)."]}}